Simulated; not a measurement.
{"film": "Al3Sc", "face": "Al₃Sc(111)", "precursor": "ScBr3", "co_reactants": ["Al(CH3)2Cl", "H2"], "about": "A calculated cycle of thermal atomic layer deposition (ALD), in growth on one face of the film itself, so it says nothing of nucleation on another material. Its values are calculated, and use a measurement only where they say so. The precursor and the process may never have been tried, and volatility wasn't calculated. * marks an adsorbed species, (g) a gas and (s) a solid. Formulas show which atoms are joined, and no multiple bonds.", "caveat": "In rev-vdW-DF2's tests of this slab with Cl, CO and an adatom, a finer k-mesh than the energies' moved an energy of adsorption by up to 0.03 eV (2.3%), a wider cell (where the site was the same) by 0.04 eV (2.8%), and more held layers by 0.11 eV (7.6%), where the percentages are of those energies' mean size.", "series": ["Thermal ALD on Al₃Sc(111) with Al(CH3)2Cl and then H2, in which the metal's precursor changes", "Thermal ALD on Al₃Sc(111) from ScBr3, in which the co-reactant changes", "Thermal ALD from ScBr3 and Al(CH3)2Cl and then H2, in which the film or its face changes"], "conditions": "ScBr3 at 10 Pa for 2 s, then Al(CH3)2Cl at 100 Pa for 10 s, then H2 at 100 Pa for 10 s, each followed by 5 s in vacuum. Single ScBr3 units are in equilibrium with larger molecules, which are taken to land as such units with no barrier. Single Al(CH3)2Cl units are in equilibrium with larger molecules, which are taken to land as such units with no barrier.", "method": {"slab": "The slab was cut from the crystal at rev-vdW-DF2's lattice (a = 4.094 Å), and is 7.3 Å thick, with its lowest 50% of atoms held and Al and Sc outermost. In rev-vdW-DF2 it had the lowest surface energy of 9 endings of 5 low-index faces that aren't polar, each in its smallest cell, at chemical potentials midway between those of the film's equilibria with its two neighbouring solids.", "dft": "Plane-wave PAW DFT in our DFT code. Each adsorbed fragment and each step was calculated alone on a slab about 11 to 14 Å wide. Learned potentials proposed poses and paths, and rev-vdW-DF2 gave the structures and the adsorbates' harmonic vibrations. r²SCAN+rVV10, optB88-vdW and RPBE are single points on those. optB88-vdW is close kin to rev-vdW-DF2, so their agreement shows little. RPBE has no dispersion, and can leave a molecule unbound on those structures, which acts as a false barrier to its landing, so its kinetics means little for bulky precursors.", "network": "The steps were listed by rule: the loss of each ligand, the scissions of small fragments, chosen transfers of H and of ligands, and the ways to volatile products. A step outside that list may be faster. A metal complex or silane that any of our cycles doses is taken only in the pose in which it lands, even where a step makes it on the face. Some have a form that is lower by 0.2 to about 2 eV, so such a step can be far too slow. No step here joins C* to C2*, which can matter. The co-reactant by itself runs on all this cycle's steps, which depend on the precursor's ligands, so its own deposit, and whether growth counts as self-limited, can differ greatly between cycles on one face.", "rates": "Harmonic transition-state theory, on the adsorbates' own modes less a saddle's lowest, with those under 50 cm⁻¹ raised to that, and ideal gases with their full entropy. There's no tunnelling, and equivalent paths count once. Diffusion and a molecule's landing in its adsorbed state are assumed to have no barrier. An atom joins or leaves a solid, with no barrier, as a bare adatom. On a flat face a lone one usually lies well above the solid, so the last ligand may leave more easily at a real step or island. A metal atom can also do so with one of the face's O, as at a kink, and in a further run with one halogen. Either can give etching, which may or may not be real. Where DFT's layers of a compound film's own elements, or of Al or Zn, gather into islands, atoms also pass straight between those and the solids, which can speed etching as well as growth, though a step's values are a lone adatom's. Other atoms first have to leave theirs.", "simulation": "Our own mean-field rate equations, with 15 sites a nm² and nothing fitted to measurements, ran from the clean face for up to 100 cycles. Residues can go on building up for thousands, so even a growth that isn't marked as still changing may later fall, or stop. By-products never return, one with a metal, Si or B but no C or H leaves no faster than its vapour pressure in that functional allows (where it isn't also a reactant, and the calculated solids and 100 Pa of O2 can make it up; RPBE's is often many powers of ten above the others', and can give false etching), and the face keeps its structure. In a cycle, residues stay on top and block the face, and a solid that their chemical potentials favour is only noted. The precursor was also run by itself, on the steps that all its cycles on this face share, and once more with its metal's carbides, nitrides, oxides and phosphides free to grow and one atomic layer of the film within reach. Any carbon of its own can also become graphite, with no barrier, in a third such run, and in no other. In those three its own O, and its N except on a nitride, are crowded as its other fragments are. No other solid has a surface of its own, so the model can miss the growth of an oxide that ends a real window. The cycles ended sooner only where they repeated exactly, or were very slow to integrate. Any others are marked as still changing if their deposit varied by over 5% plus 0.005 atoms a nm² in the last 30, unless they swing. A swing's mean can depend on the time steps. The metal and each calculated compound of the film's two elements can grow, with no barrier to nucleation or to mixing, though a bare metal atom reaches a compound only through its pure solid, and one atomic layer of the earlier film can react in each cycle, or in the whole of a reactant's run by itself. Many windows rest on that depth. Bare foreign adatoms that are under 1e-20 a site name no solid, unless the face also holds islands of them, or bare carbon chains.", "crowding": "A fragment's binding weakens as in DFT's layers of it, or of one with the same two or more atoms other than H, and steeply beyond the densest, which a small cell can make too sharp for a large ligand. Any other, and NH3, is raised by the layer's spreading pressure times its van der Waals footprint, and if it's volatile by at most its binding. Any attraction in DFT's layers is left out, unless single atoms gather into islands. A gas with a calculated vapour pressure counts as volatile above 1e-4 Pa, a sharp switch that can itself start or stop the growth. Only this cycle's own layers lend their curves, so another cycle on this face may crowd the same fragment differently. A molecule that may lie on top of the layer takes almost no room, so one that evaporates slowly can pile up past a layer. A metal complex's saddle is raised as its reactants are, and any other by the mean of its two sides. There are no hydrogen bonds between unlike species, so NH3 and H2O are hindered too much. In 5678 of our rev-vdW-DF2 calculations of a fragment or a saddle in a layer of another, made after this rule was chosen, the mean rise was 0.52 eV, and 0.80 eV by this rule, whose mean error was 0.50 eV (77% of the rises' mean size). 40% of those layers were of O, CO, Cl or F, and 75% on pure metals. A full layer can jam, since a step's products need their whole size in it, which can give a false lack of growth. Growth can be very sensitive to those sizes: making one residue 7% smaller cut one cycle's a hundredfold, and giving fragments that differ only in H their own sizes, in place of one, moved some onsets by over 200 K, in several functionals alike. The model also assumes that H crowds only H, that bare metal atoms crowd only each other, that a co-reactant's own O, N, halogen, Si, B, Al or Zn species crowd only each other (but for O beside a halide or oxide precursor), and that all the rest crowd each other. In DFT's layers those groups do crowd each other. The assumption stands in for a real layer's defects and for reactions on top of it, so the groups' amounts can add up to more than a real face holds. One further run has a single group."}, "checks_against_measurements": ["This model missed our pass mark against published processes (70% of each outcome right, and temperatures within 50 K, better than guessing their median and 75% in order). So did an earlier version, whose cases guided its changes. It ran at its own doses, on flat faces, and is fitted to no case, but wasn't built blind to any. Growth counted, self-limited or not, at any temperature that the paper tried, unless one foreign solid stayed favoured. The figures are rev-vdW-DF2's. Its new cases are too few for a pass. Of 6 processes that grew the metal, it grew it in 3, but all of those are just old cases with one more dose. In 6 that grew an oxide or a nitride, it grew no metal, but nothing else either. For 7 precursors, its temperatures of decomposition were a mean 219 K from the published ones (42% of the absolute temperature; +162 K with its sign), or 120 K (23%; +40 K) if their carbon can become graphite, against 85 K for guessing their median. Many of the published ones are only upper bounds, and one is disputed. On the old cases, which are no test of the changes, it grew the metal in 19 of the 24 that did (RPBE in 4, and rev-vdW-DF2 in 2 if every adsorbate crowds every other), and wrongly in 3 of the 11 that didn't. It was off by 78 K (16%; +58 K) in 18 lowest reported temperatures of growth, against 47 K for guessing, and by 267 K (50%; +255 K) in 8 of decomposition, or 126 K (24%; +37 K) with graphite, against 86 K. Temperatures outside 50 to 650 °C count as those ends, and without graphite 9 of the 15 precursors didn't decompose below 650 °C. Most of the processes that grew the metal burn the ligands of Ru, Rh or Ir, and none confirms the model's growth from a chloride, or of a silicide or an aluminide.", "Against the tabulated enthalpies of 26 whole reactions of 12 precursors (halides, carbonyls and RuO₄), for each molecule of precursor, the mean absolute error was 1.57 eV (47% of the mean size) in rev-vdW-DF2, 1.59 (47%) in r²SCAN+rVV10, 1.94 (57%) in optB88-vdW and 1.76 (52%) in RPBE. Every one was too far uphill in every method, so the methods' spread doesn't show this error. VASP repeated three of them in all but RPBE, and was a further 0.05 to 0.36 eV uphill (2% to 13% of the error). In rev-vdW-DF2, 93 differences between them of over 0.3 eV (5.1 on average) were 15% off, and 95% had the right sign. So rev-vdW-DF2 missed our pass mark (0.5 eV and 15%). For 3 that burn two precursors' ligands, the mean absolute error was 5.53 eV (8.9% of the mean size) in rev-vdW-DF2, 4.46 (7.1%) in r²SCAN+rVV10, 5.67 (9.1%) in optB88-vdW and 4.88 (7.8%) in RPBE. So rev-vdW-DF2 missed our pass mark (the same).", "Against 15 barriers of small molecules on Ru, Rh, Ir and NiAl, derived from measurements (three are those of functionals that match molecular beams, one of them RPBE), the mean absolute error was 0.41 eV (46% of the mean size) in rev-vdW-DF2, 0.50 (55%) in r²SCAN+rVV10, 0.35 (39%) in optB88-vdW and 0.16 (18%) in RPBE. On average rev-vdW-DF2 put the 7 from the gas 0.56 eV (77%) too low, the 5 splittings on the surface 0.29 eV (31%) too low and the 3 recombinations 0.28 eV (22%) too high. In rev-vdW-DF2, 29 differences between them of over 0.2 eV (0.87 on average) were 58% off, and 86% had the right sign. So rev-vdW-DF2 missed our pass mark (0.2 eV and 25%, with differences under 50% off and 85% right in sign). RPBE met it. Trends between faces are barely tested. No measured case had a halogen, a precursor or a large ligand, or was on Mo or a silicide.", "Against 9 binding energies of H, O and small molecules on Ru, Rh and Ir, derived from measurements, the mean absolute error was 0.33 eV (29% of the mean size) in rev-vdW-DF2, 0.49 (43%) in r²SCAN+rVV10, 0.33 (29%) in optB88-vdW and 0.29 (25%) in RPBE. In rev-vdW-DF2, all of them were too strong. RPBE's error is mostly that of NH₃ and two alkanes, which it binds too weakly or not at all. In rev-vdW-DF2, 7 differences between them of over 0.2 eV (0.61 on average) were 25% off, and 100% had the right sign. So rev-vdW-DF2 missed our pass mark (0.2 eV and 25%, with differences under 50% off and 85% right in sign). Trends between faces are barely tested. No measured case had a halogen, a precursor or a large ligand, or was on Mo or a compound."], "this_network": {"fragments": 66, "steps": {"with a saddle": 93, "with no saddle on their lowest proposed path": 6, "with an estimated top": 5, "dropped, since a fragment of theirs falls apart by itself": 2}, "layers": 12}, "how_steps_are_given": "Each functional's list is the reaction energy and the barrier (electronic, in eV), and log10 of the rate constant per second at 200, 300 and 400 °C. All are for the bare face, and count from reactants that lie apart, so crowding changes them. A rate is the constant times each reactant's coverage, and a landing's is for one site at its dose's pressure. The bonds and the prefactor are rev-vdW-DF2's, and the prefactor goes with the electronic barrier at 300 °C. The lists of fastest steps rank only scissions, chosen transfers and desorption, and not additions or most other reverse steps, which may be faster.", "cycle": {"simulation": "rev-vdW-DF2's at 225 °C", "outcome": "self-limited growth, off the film's composition, with solid C favoured", "its last cycle's balance for each Sc atom, to two figures, without traces but with side reactions, which an endless supply of gas can make huge": "250 [Al(CH3)2Cl]2(g) + 0.59 [ScBr3]2(g) + 29000 Al(CH3)2Cl(g) + 2.8 H2(g) → Al3Sc(s) + 2.9 Al(s) + 15000 Al(CH3)3(g) + 3 Al(CH3)2Br(g) + 5.2 AlH(CH3)2(g) + 15000 Al(CH3)Cl2(g) + 0.18 ScBr3(g) + 5.6 C2H4(g) + 0.5 C2H2(g) + 14 CH4(g)", "route": "One closed route along that cycle's net flows, for one unit of Al3Sc. Others run beside it, so its net reaction needn't be the balance.", "net": {"reaction": "6 [Al(CH3)2Cl]2(g) + 1/2 [ScBr3]2(g) + 3 H2(g) → Al3Sc(s) + 3 Al(CH3)2Br(g) + 6 Al(CH3)Cl2(g) + 3/2 C2H4(g) + 9 CH4(g)", "electronic energy, and free energy at 200, 300 and 400 °C with each gas at 1 bar, in eV": {"rev-vdW-DF2": [4.18, -2.37, -3.73, -5.05], "r²SCAN+rVV10": [4.92, -1.62, -2.99, -4.31], "optB88-vdW": [5.08, -1.47, -2.83, -4.15], "RPBE": [1.89, -4.65, -6.02, -7.34]}, "agreement": "The functionals agree on the sign at 300 °C, where they differ by up to 3.19 eV, or 82% of its mean size.", "by_other_methods": {"about": "Enthalpy at 298 K, partly from measurement. The gases and the solid's free atoms are in each method, in Gaussians, with rev-vdW-DF2's vibrations. The atoms condense by their elements' measured enthalpies of sublimation (CRC Handbook, 2000), and a compound forms from its elements in rev-vdW-DF2. It has no spin–orbit coupling, whose lowering of a heavy atom would put deposition further downhill. No rate or simulation uses it. Against the tabulated enthalpies of 12 reductions of gaseous halides and oxides by H₂, the mean absolute error was 0.46 eV (20% of the mean size) in ωB97M-V, 0.55 (23%) in ωB97M(2) and 0.35 (15%) in CCSD(T). So ωB97M-V missed our pass mark (0.5 eV and 15%). On the 26 reactions by which the slabs' methods were checked, the mean absolute error was 0.72 eV (21% of the mean size) in ωB97M-V, 0.85 (25%) in ωB97M(2) and 0.32 (9.4%) in CCSD(T). On the 3 that burn ligands, the mean absolute error was 1.68 eV (2.7% of the mean size) in ωB97M-V, 1.68 (2.7%) in ωB97M(2) and 0.32 (2.1%) in CCSD(T) (on the 1 that gave a value). No scored case had Rh or Ir.", "enthalpy_at_25_°C_eV": {"CCSD(T)": 4.97, "ωB97M-V": 5.29, "ωB97M(2)": 5.01}}}, "doses": [{"dose": "ScBr3", "sum": "1/2 [ScBr3]2(g) → ScBr3*", "steps": [{"step": "[ScBr3]2(g) → 2 ScBr3*", "times": "1/2", "rev-vdW-DF2": [-4.5, 0.0, 3.5, 3.5, 3.3], "r²SCAN+rVV10": [-4.66, 0.0, 3.5, 3.5, 3.4], "optB88-vdW": [-4.59, 0.0, 3.5, 3.5, 3.4], "RPBE": [-2.47, 0.0, 3.5, 2.8, 1.2]}]}, {"dose": "Al(CH3)2Cl", "sum": "6 [Al(CH3)2Cl]2(g) + ScBr3* → Al3Sc(s) + 3 Al(CH3)2Br(g) + 6 Al(CH3)Cl2(g) + 9 CH4(g) + 3/2 C2*", "steps": [{"step": "[Al(CH3)2Cl]2(g) → 2 Al(CH3)2Cl*", "times": "6", "rev-vdW-DF2": [-1.58, 0.0, 4.4, 2.6, 1.0], "r²SCAN+rVV10": [-1.56, 0.0, 4.7, 3.8, 2.2], "optB88-vdW": [-1.63, 0.0, 4.5, 3.0, 1.4], "RPBE": [-0.25, 0.0, -0.7, -2.5, -3.8]}, {"step": "Al(CH3)2Cl* → Al(CH3)2* + Cl*", "times": "3", "note": "Its lowest proposed path had no saddle. Any further barrier is the height of a pose on that path over the lowest one.", "rev-vdW-DF2": [-0.16, 0.09, 11.3, 11.4, 11.5], "r²SCAN+rVV10": [-0.2, 0.1, 11.2, 11.3, 11.4], "optB88-vdW": [-0.12, 0.13, 10.8, 11.0, 11.2], "RPBE": [-0.07, 0.23, 9.8, 10.2, 10.5], "log10_prefactor": 12.2}, {"step": "Al(CH3)2Cl* → Al(CH3)Cl* + CH3*", "times": "9", "rev-vdW-DF2": [-0.13, 0.44, 7.6, 8.4, 8.9], "r²SCAN+rVV10": [-0.2, 0.39, 8.2, 8.9, 9.3], "optB88-vdW": [-0.08, 0.5, 7.0, 7.9, 8.5], "RPBE": [-0.05, 0.58, 6.2, 7.2, 8.0], "bonds_at_the_saddle": "Al–C 2.36 Å", "log10_prefactor": 12.3}, {"step": "ScBr3* → ScBr2* + Br*", "rev-vdW-DF2": [0.66, 4.1, 5.6, 6.6], "r²SCAN+rVV10": [0.68, 0.87, 3.3, 4.9, 6.0], "optB88-vdW": [0.7, 0.81, 3.9, 5.4, 6.5], "RPBE": [0.65, 0.76, 4.5, 5.9, 6.9], "bonds_at_the_saddle": "Sc–Br 4.55 Å", "log10_prefactor": 12.5}, {"step": "Al(CH3)Cl* → Al(CH3)* + Cl*", "times": "3", "rev-vdW-DF2": [0.03, 0.2, 10.8, 11.2, 11.4], "r²SCAN+rVV10": [-0.02, 0.19, 10.9, 11.2, 11.5], "optB88-vdW": [0.04, 0.2, 10.8, 11.2, 11.5], "RPBE": [0.07, 0.16, 11.2, 11.5, 11.7], "bonds_at_the_saddle": "Al–Cl 3.18 Å", "log10_prefactor": 12.9}, {"step": "Al(CH3)Cl* + Cl* → Al(CH3)Cl2*", "times": "6", "rev-vdW-DF2": [0.22, 0.27, 9.5, 10.0, 10.3], "r²SCAN+rVV10": [0.25, 0.33, 8.8, 9.4, 9.8], "optB88-vdW": [0.2, 0.26, 9.5, 10.0, 10.4], "RPBE": [0.23, 0.32, 8.9, 9.5, 9.9], "bonds_at_the_saddle": "Al–Cl 2.98 Å", "log10_prefactor": 12.3}, {"step": "Al(CH3)Cl2* → Al(CH3)Cl2(g)", "times": "6", "rev-vdW-DF2": [1.7, 1.7, -0.7, 2.3, 4.3], "r²SCAN+rVV10": [1.76, 1.76, -1.3, 1.7, 3.9], "optB88-vdW": [1.73, 1.73, -1.0, 2.0, 4.1], "RPBE": [0.78, 0.78, 9.1, 10.3, 11.2], "log10_prefactor": 17.2}, {"step": "Al(CH3)* → Al* + CH3*", "times": "3", "rev-vdW-DF2": [0.27, 1.21, 1.0, 3.1, 4.7], "r²SCAN+rVV10": [0.29, 1.36, -0.7, 1.8, 3.5], "optB88-vdW": [0.29, 1.19, 1.2, 3.3, 4.8], "RPBE": [0.53, 1.39, -0.9, 1.6, 3.3], "bonds_at_the_saddle": "Al–C 3.01 Å", "log10_prefactor": 13.8}, {"step": "CH3* → CH2* + H*", "times": "3", "rev-vdW-DF2": [-0.32, 0.99, 3.8, 5.4, 6.5], "r²SCAN+rVV10": [-0.38, 1.02, 3.5, 5.1, 6.3], "optB88-vdW": [-0.34, 1.04, 3.2, 4.9, 6.1], "RPBE": [-0.17, 1.11, 2.5, 4.3, 5.6], "bonds_at_the_saddle": "C–H 1.59 Å", "log10_prefactor": 14.1}, {"step": "CH2* → CH* + H*", "times": "3", "rev-vdW-DF2": [0.47, 1.29, 1.1, 3.2, 4.7], "r²SCAN+rVV10": [0.41, 1.38, 0.0, 2.3, 4.0], "optB88-vdW": [0.41, 1.29, 1.0, 3.2, 4.7], "RPBE": [0.58, 1.33, 0.6, 2.8, 4.4], "bonds_at_the_saddle": "C–H 1.71 Å", "log10_prefactor": 14.5}, {"step": "2 CH* → C2H2*", "times": "3/2", "rev-vdW-DF2": [-0.45, 0.61, 6.1, 7.3, 8.1], "r²SCAN+rVV10": [-0.24, 0.81, 3.9, 5.5, 6.5], "optB88-vdW": [-0.34, 0.67, 5.4, 6.7, 7.6], "RPBE": [-0.64, 0.54, 6.8, 7.9, 8.6], "bonds_at_the_saddle": "C–C 2.39 Å", "log10_prefactor": 12.6}, {"step": "C2H2* → CHC* + H*", "times": "3/2", "rev-vdW-DF2": [0.38, 1.45, -0.4, 2.0, 3.7], "r²SCAN+rVV10": [0.25, 1.52, -1.2, 1.4, 3.2], "optB88-vdW": [0.35, 1.47, -0.7, 1.8, 3.5], "RPBE": [0.59, 1.52, -1.3, 1.3, 3.1], "bonds_at_the_saddle": "C–H 1.57 Å", "log10_prefactor": 14.7}, {"step": "CHC* → C2* + H*", "times": "3/2", "rev-vdW-DF2": [-0.21, 0.88, 5.0, 6.4, 7.5], "r²SCAN+rVV10": [-0.19, 1.01, 3.7, 5.4, 6.5], "optB88-vdW": [-0.26, 0.89, 4.9, 6.4, 7.4], "RPBE": [-0.07, 0.99, 3.9, 5.5, 6.7], "bonds_at_the_saddle": "C–H 1.58 Å", "log10_prefactor": 14.2}, {"step": "ScBr2* → ScBr* + Br*", "rev-vdW-DF2": [0.84, 0.92, 2.7, 4.4, 5.6], "r²SCAN+rVV10": [0.9, 1.03, 1.6, 3.5, 4.8], "optB88-vdW": [0.88, 0.93, 2.6, 4.3, 5.5], "RPBE": [0.88, 0.94, 2.5, 4.3, 5.5], "bonds_at_the_saddle": "Sc–Br 4.42 Å", "log10_prefactor": 12.5}, {"step": "ScBr* → Sc* + Br*", "rev-vdW-DF2": [0.92, 1.0, 1.8, 3.7, 5.0], "r²SCAN+rVV10": [1.03, 1.15, 0.2, 2.4, 3.9], "optB88-vdW": [0.96, 1.01, 1.7, 3.5, 4.9], "RPBE": [1.0, 1.06, 1.2, 3.2, 4.5], "bonds_at_the_saddle": "Sc–Br 4.33 Å", "log10_prefactor": 12.5}, {"step": "Al(CH3)2* + Br* → Al(CH3)2Br*", "times": "3", "rev-vdW-DF2": [0.26, 0.45, 7.6, 8.5, 9.1], "r²SCAN+rVV10": [0.29, 0.51, 7.0, 8.0, 8.6], "optB88-vdW": [0.2, 0.4, 8.3, 9.0, 9.5], "RPBE": [0.17, 0.39, 8.4, 9.1, 9.6], "bonds_at_the_saddle": "Al–Br 2.61 Å", "log10_prefactor": 12.5}, {"step": "Al(CH3)2Br* → Al(CH3)2Br(g)", "times": "3", "rev-vdW-DF2": [1.47, 1.47, 2.5, 5.1, 6.8], "r²SCAN+rVV10": [1.53, 1.53, 1.8, 4.5, 6.4], "optB88-vdW": [1.52, 1.52, 2.0, 4.6, 6.5], "RPBE": [0.6, 0.6, 11.8, 12.7, 13.1], "log10_prefactor": 18.0}, {"step": "Sc* → Sc(s)", "reaction_energy_eV": {"rev-vdW-DF2": -0.43, "r²SCAN+rVV10": -0.4, "optB88-vdW": -0.45, "RPBE": -0.41}}, {"step": "1/3 Sc(s) + Al* → 1/3 Al3Sc(s)", "times": "3", "reaction_energy_eV": {"rev-vdW-DF2": -0.69, "r²SCAN+rVV10": -0.7, "optB88-vdW": -0.63, "RPBE": -0.69}}, {"step": "ScBr2* + CH3* → Sc(CH3)Br2*", "times": "9", "rev-vdW-DF2": [-0.13, 0.45, 8.6, 9.4, 9.9], "r²SCAN+rVV10": [-0.1, 0.52, 7.9, 8.8, 9.4], "optB88-vdW": [-0.16, 0.46, 8.5, 9.3, 9.9], "RPBE": [-0.1, 0.51, 7.9, 8.8, 9.5], "bonds_at_the_saddle": "Sc–C 3.07 Å", "log10_prefactor": 13.4}, {"step": "Sc(CH3)Br2* + H* → ScBr2* + CH4*", "times": "9", "note": "Its top is the highest of several saddles.", "rev-vdW-DF2": [0.08, 0.82, 4.6, 6.2, 7.2], "r²SCAN+rVV10": [0.12, 0.89, 3.9, 5.5, 6.7], "optB88-vdW": [0.12, 0.87, 4.0, 5.7, 6.8], "RPBE": [-0.22, 0.74, 5.5, 6.9, 7.8], "bonds_at_the_saddle": "Sc–C 2.29 Å, C–H 1.64 Å", "log10_prefactor": 13.4}, {"step": "CH4* → CH4(g)", "times": "9", "rev-vdW-DF2": [0.19, 0.19, 11.5, 11.7, 11.8], "r²SCAN+rVV10": [0.2, 0.2, 11.3, 11.5, 11.7], "optB88-vdW": [0.21, 0.21, 11.3, 11.5, 11.6], "RPBE": [-0.1, 0.0, 13.0, 13.1, 13.1], "log10_prefactor": 13.3}]}, {"dose": "H2", "sum": "3 H2(g) + 3/2 C2* → 3/2 C2H4(g)", "steps": [{"step": "H2(g) → H2*", "times": "3", "rev-vdW-DF2": [-0.28, 0.0, 5.8, 5.7, 5.7], "r²SCAN+rVV10": [-0.3, 0.0, 5.8, 5.7, 5.7], "optB88-vdW": [-0.27, 0.0, 5.8, 5.7, 5.7], "RPBE": [-0.09, 0.0, 4.9, 5.0, 5.1]}, {"step": "H2* → 2 H*", "times": "3", "note": "Its top is the highest of several saddles.", "rev-vdW-DF2": [-0.59, 0.46, 8.2, 8.9, 9.3], "r²SCAN+rVV10": [-0.71, 0.43, 8.6, 9.2, 9.6], "optB88-vdW": [-0.6, 0.5, 7.8, 8.5, 9.1], "RPBE": [-0.52, 0.52, 7.7, 8.4, 8.9], "bonds_at_the_saddle": "H–H 1.01 Å", "log10_prefactor": 12.9}, {"step": "C2* + H* → CHC*", "times": "3/2", "rev-vdW-DF2": [0.21, 1.09, 1.6, 3.6, 5.0], "r²SCAN+rVV10": [0.19, 1.19, 0.6, 2.8, 4.3], "optB88-vdW": [0.26, 1.14, 1.1, 3.2, 4.7], "RPBE": [0.07, 1.06, 1.9, 3.9, 5.3], "bonds_at_the_saddle": "C–H 1.58 Å", "log10_prefactor": 13.2}, {"step": "CHC* + H* → CH2C*", "times": "3/2", "rev-vdW-DF2": [-0.2, 0.81, 4.9, 6.5, 7.6], "r²SCAN+rVV10": [-0.03, 0.98, 3.1, 5.0, 6.3], "optB88-vdW": [-0.19, 0.87, 4.3, 5.9, 7.1], "RPBE": [-0.46, 0.67, 6.5, 7.8, 8.7], "bonds_at_the_saddle": "C–H 1.57 Å", "log10_prefactor": 13.6}, {"step": "CH2C* + H* → CH3C*", "times": "3/2", "rev-vdW-DF2": [0.08, 0.71, 5.3, 6.6, 7.6], "r²SCAN+rVV10": [0.12, 0.8, 4.3, 5.8, 6.9], "optB88-vdW": [0.1, 0.75, 4.8, 6.2, 7.2], "RPBE": [0.05, 0.75, 4.9, 6.3, 7.2], "bonds_at_the_saddle": "C–H 1.71 Å", "log10_prefactor": 12.9}, {"step": "CH3C* + H* → CH3CH*", "times": "3/2", "rev-vdW-DF2": [-0.52, 0.75, 5.8, 7.2, 8.2], "r²SCAN+rVV10": [-0.6, 0.81, 5.1, 6.7, 7.8], "optB88-vdW": [-0.47, 0.8, 5.2, 6.7, 7.8], "RPBE": [-0.62, 0.66, 6.8, 8.0, 8.9], "bonds_at_the_saddle": "C–H 1.71 Å", "log10_prefactor": 13.8}, {"step": "CH3CH* → CH2CH* + H*", "times": "3/2", "rev-vdW-DF2": [0.54, 1.08, 3.3, 5.0, 6.2], "r²SCAN+rVV10": [0.58, 1.16, 2.4, 4.3, 5.6], "optB88-vdW": [0.53, 1.11, 3.0, 4.7, 6.0], "RPBE": [0.71, 1.17, 2.3, 4.2, 5.6], "bonds_at_the_saddle": "C–H 1.71 Å", "log10_prefactor": 14.5}, {"step": "CH2CH* + H* → C2H4*", "times": "3/2", "rev-vdW-DF2": [-0.2, 0.81, 4.3, 5.8, 6.9], "r²SCAN+rVV10": [-0.21, 0.88, 3.6, 5.2, 6.4], "optB88-vdW": [-0.18, 0.85, 3.9, 5.5, 6.6], "RPBE": [-0.33, 0.76, 4.8, 6.3, 7.3], "bonds_at_the_saddle": "C–H 1.74 Å", "log10_prefactor": 13.0}, {"step": "C2H4* → C2H4(g)", "times": "3/2", "rev-vdW-DF2": [0.99, 0.99, 6.5, 8.3, 9.5], "r²SCAN+rVV10": [1.14, 1.14, 4.9, 6.9, 8.3], "optB88-vdW": [0.96, 0.96, 6.8, 8.5, 9.7], "RPBE": [0.26, 0.26, 13.0, 13.1, 13.1], "log10_prefactor": 17.0}]}]}, "competing_reactions": {"fastest_steps_of_each_reactant_and_ligand": {"ScBr3*": [{"step": "ScBr3* → ScBr2* + Br*", "values": "as above"}, {"step": "ScBr3* + Al* → ScBr2* + AlBr*", "rev-vdW-DF2": [0.81, 0.95, 2.4, 4.2, 5.4], "r²SCAN+rVV10": [0.77, 0.95, 2.4, 4.1, 5.4], "optB88-vdW": [0.86, 0.98, 2.1, 3.9, 5.2], "RPBE": [0.48, 0.71, 4.9, 6.3, 7.2], "bonds_at_the_saddle": "Sc–Br 4.57 Å, Br–Al 2.36 Å", "log10_prefactor": 12.5}, {"step": "ScBr3* + Al(CH3)2* → Al(CH3)2Br* + ScBr2*", "note": "Its top is the highest of several saddles.", "rev-vdW-DF2": [0.91, 0.4, 2.5, 3.9], "r²SCAN+rVV10": [0.97, 1.17, 0.0, 2.1, 3.6], "optB88-vdW": [0.9, 1.11, 0.6, 2.6, 4.1], "RPBE": [0.82, 1.22, -0.6, 1.6, 3.2], "bonds_at_the_saddle": "Sc–Br 4.05 Å, Al–Br 2.39 Å", "log10_prefactor": 12.4}, {"step": "ScBr3* → ScBr3(g)", "rev-vdW-DF2": [3.21, 3.21, -15.8, -10.0, -6.0], "r²SCAN+rVV10": [3.36, 3.36, -17.4, -11.3, -7.1], "optB88-vdW": [3.29, 3.29, -16.6, -10.7, -6.5], "RPBE": [1.97, 1.97, -2.6, 0.9, 3.3], "log10_prefactor": 18.3}], "Al(CH3)2Cl*": [{"step": "Al(CH3)2Cl* → Al(CH3)2* + Cl*", "values": "as above"}, {"step": "Al(CH3)2Cl* → Al(CH3)Cl* + CH3*", "values": "as above"}, {"step": "Al(CH3)2Cl* → Al(CH3)2Cl(g)", "rev-vdW-DF2": [1.43, 1.43, 2.8, 5.3, 7.0], "r²SCAN+rVV10": [1.5, 1.5, 2.1, 4.7, 6.5], "optB88-vdW": [1.48, 1.48, 2.3, 4.9, 6.6], "RPBE": [0.59, 0.59, 11.8, 12.7, 13.1], "log10_prefactor": 17.9}], "H2*": [{"step": "H2* → H2(g)", "rev-vdW-DF2": [0.28, 0.28, 11.8, 12.1, 12.3], "r²SCAN+rVV10": [0.3, 0.3, 11.5, 11.9, 12.2], "optB88-vdW": [0.27, 0.27, 11.9, 12.2, 12.4], "RPBE": [0.09, 0.09, 13.0, 13.1, 13.1], "log10_prefactor": 14.6}, {"step": "H2* → 2 H*", "values": "as above"}, {"step": "H2* + Br* → HBr* + H*", "rev-vdW-DF2": [1.31, 1.4, -1.2, 1.3, 3.0], "r²SCAN+rVV10": [1.3, 1.4, -1.1, 1.3, 3.1], "optB88-vdW": [1.33, 1.42, -1.4, 1.1, 2.9], "RPBE": [1.19, 1.27, 0.2, 2.4, 4.0], "bonds_at_the_saddle": "H–H 1.81 Å, H–Br 1.46 Å", "log10_prefactor": 13.6}], "CH3*": [{"step": "CH3* → CH2* + H*", "values": "as above"}, {"step": "CH3* → CH3(g)", "rev-vdW-DF2": [2.17, 2.17, -5.7, -1.9, 0.8], "r²SCAN+rVV10": [2.07, 2.07, -4.6, -1.0, 1.6], "optB88-vdW": [2.15, 2.15, -5.4, -1.6, 1.0], "RPBE": [1.66, 1.66, -0.2, 2.7, 4.6], "log10_prefactor": 17.2}]}, "the_precursor_alone": {"about": "One dose and purge of the precursor on the clean face at 400 °C, in rev-vdW-DF2's simulation.", "gases_given_off_less_taken_up_per_nm2": {"[ScBr3]2(g)": -1.1, "ScBr3(g)": -0.4, "AlBr(g)": 0.038}, "left_on_each_nm2": {"ScBr3*": 2.5, "Al*": 0.26}, "one_of_its_routes": "[ScBr3]2(g) → 2 ScBr3*", "steps": [{"step": "[ScBr3]2(g) → 2 ScBr3*", "values": "as above"}]}, "by_thermodynamics": {"about": "Each reactant's most favourable overall reaction by itself or with the film, whatever its rate, among the calculated solids and this network's gases, by rev-vdW-DF2's free energy at 300 °C.", "ScBr3": {"reaction": "[ScBr3]2(g) → 2 ScBr3(s)", "electronic energy, and free energy at 200, 300 and 400 °C with each gas at 1 bar, in eV": {"rev-vdW-DF2": [-2.66, -1.45, -1.22, -0.98], "r²SCAN+rVV10": [-3.05, -1.84, -1.6, -1.37], "optB88-vdW": [-3.05, -1.84, -1.6, -1.37], "RPBE": [-0.47, 0.73, 0.97, 1.2]}, "agreement": "The functionals disagree on the sign at 300 °C, where they differ by up to 2.57 eV, or 191% of its mean size."}, "Al(CH3)2Cl": {"reaction": "5/9 Al3Sc(s) + Al(CH3)2Cl(g) → 2/3 Al4C3(s) + 1/3 ScCl3(s) + 2/9 ScH2(s) + 25/9 H2(g)", "electronic energy, and free energy at 200, 300 and 400 °C with each gas at 1 bar, in eV": {"rev-vdW-DF2": [-0.65, -1.58, -1.67, -1.76], "r²SCAN+rVV10": [-0.77, -1.71, -1.79, -1.89], "optB88-vdW": [-0.96, -1.89, -1.98, -2.07], "RPBE": [0.68, -0.25, -0.34, -0.44]}, "agreement": "The functionals agree on the sign at 300 °C, where they differ by up to 1.64 eV, or 113% of its mean size."}, "H2": "none"}, "decomposition_in_the_gas": {"method": "Single points in Gaussian bases in our DFT code, on PBE0-D3(BJ) structures, for the single steps that a search with the learned potential OrbMol-v2 found likeliest. Saddles have transition-state theory's rates, and bonds that break without one a ceiling, from rejoining at every collision. The rates are for 10 Pa of the vapour in 100 Pa of N2, and are forward ones alone, so less is lost where the products rejoin. Surfaces, chains and routes of several steps aren't counted, and can be far faster. Against 5 measured rates of silanes' and aluminium alkyls' eliminations at high pressure, the rates were off by a mean factor of 18.1 in ωB97M-V, 19.8 in PBE0-D3(BJ) and 86.0 in r²SCAN-D4. As free-energy barriers, in ωB97M-V, 8 differences between them of over 0.2 eV (0.68 on average) were 29% off, and 100% had the right sign. So ωB97M-V missed our pass mark (tenfold, with differences under 50% off and 85% right in sign). No transition metal's rate was checked, nor the slowing at low pressure. These rates aren't in the simulation.", "ScBr3": {"fastest_at_400_°C": "ScBr3 → ScBr2 + Br", "doubts": ["Some of these results are doubtful; see the notes after them."], "log10 of the calculated channels' forward rate per second at 200, 300 and 400 °C": {"ωB97M-V": [-34.6, -25.2, -18.7], "PBE0-D3(BJ)": [-36.3, -26.6, -19.9], "r²SCAN-D4": [-37.4, -27.5, -20.7], "ωB97M(2)": [-37.2, -27.4, -20.6], "CCSD(T)": [-40.9, -30.4, -23.1]}, "notes_on_the_results": {"doubts": ["These are the rates of the route through single ScBr3 alone, and neither the vapour's rate nor a ceiling on it: at 300 °C it's mostly oligomers, which may decompose far faster by themselves.", "The splitting of Sc2Br6 isn't counted as decomposition. In ωB97M-V, under 0.1% of the formula units in 10 Pa are single ScBr3 at 100 °C, and 17.3% at 400 °C. The total lacks their reactions with each other, and the oligomers' own channels."]}}, "Al(CH3)2Cl": {"fastest_at_400_°C": "Al(CH3)2Cl → Al(CH3)Cl + CH3", "doubts": ["Some of these results are doubtful; see the notes after them."], "log10 of a ceiling on the calculated channels' forward rate per second at 200, 300 and 400 °C": {"ωB97M-V": [-21.8, -14.8, -9.9], "PBE0-D3(BJ)": [-19.4, -12.7, -8.2], "r²SCAN-D4": [-18.0, -11.5, -7.2], "ωB97M(2)": [-21.3, -14.4, -9.6], "CCSD(T)": [-20.6, -13.8, -9.1]}, "notes_on_the_results": {"doubts": ["The splitting of Al2(CH3)4Cl2 isn't counted as decomposition. In ωB97M-V, 0.942% of the formula units in 10 Pa are single Al(CH3)2Cl at 100 °C, and 100% at 400 °C. The total lacks their reactions with each other, and the oligomers' own channels."]}}, "H2": {"fastest_at_400_°C": "H2 → 2 H", "log10 of a ceiling on the calculated channels' forward rate per second at 200, 300 and 400 °C": {"ωB97M-V": [-39.8, -31.6, -25.8], "PBE0-D3(BJ)": [-38.0, -30.1, -24.5], "r²SCAN-D4": [-39.4, -31.3, -25.6], "ωB97M(2)": [-39.8, -31.6, -25.8], "CCSD(T)": [-40.2, -31.9, -26.1]}}}}, "simulated_growth": {"about": "Simulated every 25 °C. Growth is the metal's atoms a nm² in the last cycle, and counts from 0.15. It's unlimited, as in chemical vapour deposition, if it's over 30 or if a dose of the precursor by itself still deposits over a quarter as much after 200 to 1,900 s of it, on the shared steps, which lack any traps or routes that this cycle's add. That deposit may then still be changing, by tenfold or more. What one reactant deposits otherwise is named at about that share, and etching is a net loss of the metal. Such rates assume an endless supply of gas. Self-limited growth needn't be saturated, since the cycle may clear the residues that stop a reactant by itself. A window is where growth is self-limited, the metal's share of the deposit is within 9 at.% of the film's, the precursor doesn't go on depositing with its residues, and no foreign solid is named. One is named only if it's favoured at the end of every dose (in unlimited growth, of the precursor's), among the elements and the incomplete set of compounds, nearly all binary, that were calculated. The face also has to hold over one atom a nm² of each of its foreign elements, even if only in whole ligands, so a solid may be favoured within a window too. Of several, the one that gains most for each of its atoms is named, though another may be more stable. All four functionals put every checked deposition from a halide, a carbonyl or RuO4 too far uphill, by about half of its enthalpy's mean size, so a lack of growth, or etching, may be false even where they agree.", "doubt": "In rev-vdW-DF2 ScBr3's dose is over 10,000 times its vapour pressure at 50 to 325 °C, so it would probably just condense there. The model doesn't let it, so any growth there may be false. Up to 400 °C the film is etched as ScCl3 in only some functionals (200 to 400 °C in RPBE), so that may be their error. At 200 °C that gas's vapour pressure is about 1e-9 Pa in rev-vdW-DF2, 1e-12 Pa in r²SCAN+rVV10, 1e-11 Pa in optB88-vdW and 1e4 Pa in RPBE. Near or below the simulated amounts of C*, DFT's layers rebuild the face or react, so their saturation is unsure, and a real face may go on reacting.", "rev-vdW-DF2": {"outcomes": {"50 °C": "no growth of Al3Sc, with solid ScCl3 favoured", "75 to 100 °C": "no growth of Al3Sc, with solid Al4C3 favoured", "125 to 150 °C": "no growth of Al3Sc, with solid C favoured", "175 to 250 °C": "self-limited growth, off the film's composition, with solid C favoured", "275 °C": "self-limited growth, with solid C favoured", "300 to 375 °C": "growth, with solid C favoured; the co-reactant by itself, from the clean face, goes on depositing its own metal", "400 °C": "growth, off the film's composition, with solid C favoured; the co-reactant by itself, from the clean face, goes on depositing its own metal", "425 °C": "the cycles deposit an excess of the co-reactant's metal, off the film's composition, with solid C favoured; the co-reactant by itself, from the clean face, goes on depositing its own metal", "450 to 550 °C": "the cycles deposit an excess of the co-reactant's metal, off the film's composition, with solid C favoured; a dose converts or removes nearly all of the main solid within reach, so the amounts may depend on that assumed depth; the co-reactant by itself, from the clean face, goes on depositing its own metal", "575 to 650 °C": "the cycles deposit an excess of the co-reactant's metal, off the film's composition, with solid C favoured; a dose converts or removes nearly all of the main solid within reach, so the amounts may depend on that assumed depth"}, "°C": [100, 150, 200, 250, 300, 350, 400], "Sc in a cycle": [0, 0.034, 0.39, 0.92, 0.77, 0.32, 0.72], "Al in a cycle": [0.24, 0.48, 3.4, 5.0, 3.2, 0.97, 16], "Sc from the precursor alone": [0, 0, 0, 0, 0, 0, 0], "atoms from Al(CH3)2Cl alone, in one dose after a long exposure of the clean face": [0, 0, 0, 0, 0.64, 7.8, 30], "still_changing_in_the_last_cycle": "100 to 125 °C", "at_150_°C_where_the_cycles_give_no_growth": {"left_on_each_nm2": {"Al*": 14, "Al(CH3)*": 4.4, "ScBr3*": 2.2, "ScBr2*": 0.36}, "most_limiting_step": "Al(CH3)2Br* → Al(CH3)2Br(g), in the dose and purge of Al(CH3)2Cl. Its barrier on the bare face is 1.47 eV. Made ten times faster both ways, it raises the growth a few cycles later from 0.034 to 0.088, the most of 33 tried that pile up no residue. Over the last 20 of 200 more cycles the mean growth is 0.087 with that haste, and 0.034 without."}}, "r²SCAN+rVV10": {"outcomes": {"50 to 75 °C": "no growth of Al3Sc, with solid ScCl3 favoured", "100 to 125 °C": "no growth of Al3Sc, with solid Al4C3 favoured", "150 to 175 °C": "no growth of Al3Sc, with solid C favoured", "200 to 225 °C": "the cycles deposit an excess of the co-reactant's metal, with solid C favoured", "250 to 275 °C": "the cycles deposit an excess of the co-reactant's metal, with solid C favoured; the co-reactant by itself, from the clean face, goes on depositing its own metal", "300 to 350 °C": "growth, off the film's composition, with solid C favoured; the co-reactant by itself, from the clean face, goes on depositing its own metal", "375 to 550 °C": "the cycles deposit an excess of the co-reactant's metal, off the film's composition, with solid C favoured; the co-reactant by itself, from the clean face, goes on depositing its own metal", "575 to 650 °C": "the cycles deposit an excess of the co-reactant's metal, off the film's composition, with solid C favoured; a dose converts or removes nearly all of the main solid within reach, so the amounts may depend on that assumed depth; the co-reactant by itself, from the clean face, goes on depositing its own metal"}, "°C": [100, 150, 200, 250, 300, 350, 400], "Sc in a cycle": [0, 0, 0.049, 0.1, 0.27, 0.47, 0.5], "Al in a cycle": [0, 0.43, 2.4, 3.1, 6.5, 20, 150], "Sc from the precursor alone": [0, 0, 0, 0, 0, 0, 0], "atoms from Al(CH3)2Cl alone, in one dose after a long exposure of the clean face": [0, 0, 0, 0.27, 5.2, 84, 66], "still_changing_in_the_last_cycle": "150 °C", "at_175_°C_where_the_cycles_give_no_growth": {"left_on_each_nm2": {"Al*": 14, "Al(CH3)*": 2.1, "ScBr3*": 1.8, "Cl*": 0.76}, "most_limiting_step": "Al(CH3)2Br* → Al(CH3)2Br(g), in the dose and purge of Al(CH3)2Cl. Its barrier on the bare face is 1.53 eV. Made ten times faster both ways, it raises the growth a few cycles later from 0.0071 to 0.021, the most of 28 tried that pile up no residue. Over the last 20 of 200 more cycles the mean growth is 0.023 with that haste, and 0.0071 without."}}, "optB88-vdW": {"outcomes": {"50 to 75 °C": "no growth of Al3Sc, with solid ScCl3 favoured", "100 to 125 °C": "no growth of Al3Sc, with solid Al4C3 favoured", "150 to 250 °C": "no growth of Al3Sc, with solid C favoured", "275 °C": "no growth of Al3Sc, with solid Sc4C3 favoured", "300 °C": "no growth of Al3Sc, with solid Sc2C3 favoured; the co-reactant by itself, from the clean face, goes on depositing its own metal", "325 to 375 °C": "no growth of Al3Sc, with solid C favoured; the co-reactant by itself, from the clean face, goes on depositing its own metal", "400 °C": "growth, off the film's composition, with solid C favoured; the co-reactant by itself, from the clean face, goes on depositing its own metal", "425 to 550 °C": "the cycles deposit an excess of the co-reactant's metal, off the film's composition, with solid C favoured; a dose converts or removes nearly all of the main solid within reach, so the amounts may depend on that assumed depth; the co-reactant by itself, from the clean face, goes on depositing its own metal", "575 to 650 °C": "the cycles deposit an excess of the co-reactant's metal, off the film's composition, with solid C favoured; a dose converts or removes nearly all of the main solid within reach, so the amounts may depend on that assumed depth"}, "°C": [100, 150, 200, 250, 300, 350, 400], "Sc in a cycle": [0, 0.012, 0.12, 0.02, -0.032, 0.0086, 0.69], "Al in a cycle": [0, 0.036, 0.37, 0.059, -0.095, 0.026, 8.4], "Sc from the precursor alone": [0, 0, 0, 0, 0, 0, 0], "atoms from Al(CH3)2Cl alone, in one dose after a long exposure of the clean face": [0, 0, 0, 0.02, 0.67, 6.6, 23], "still_changing_in_the_last_cycle": "125 to 175 and 275 °C", "at_375_°C_where_the_cycles_give_no_growth": {"left_on_each_nm2": {"Al*": 9.9, "C2*": 5.6, "C*": 1.9}, "most_limiting_step": "AlBr* → AlBr(g), in the dose and purge of ScBr3. Its barrier on the bare face is 1.99 eV. Made ten times faster both ways, it raises the growth a few cycles later from 0.068 to 0.23, the most of 24 tried that pile up no residue. Over the last 20 of 200 more cycles the mean growth is 0.23 with that haste, and 0.068 without."}}, "RPBE": {"outcomes": {"50 to 75 °C": "no growth of Al3Sc", "100 to 150 °C": "no growth of Al3Sc, with solid C favoured", "175 °C": "self-limited growth, with solid C favoured", "200 °C": "etching", "225 to 650 °C": "etching; a dose converts or removes nearly all of the main solid within reach, so the amounts may depend on that assumed depth"}, "°C": [100, 150, 200, 250, 300, 350, 400], "Sc in a cycle": [0.005, 0.024, -0.44, -3.8, -3.8, -3.8, -3.8], "Al in a cycle": [0, 0.047, -1.3, -11, -11, -11, -11], "Sc from the precursor alone": [0, 0, 0, 0, 0, 0, 0], "still_changing_in_the_last_cycle": "125 °C", "at_150_°C_where_the_cycles_give_no_growth": {"left_on_each_nm2": {"ScBr2*": 1.5, "ScBr3*": 0.85, "CH2*": 0.76, "Al(CH3)*": 0.52}, "most_limiting_step": "Al(CH3)* → Al* + CH3*, in the dose and purge of H2. Its barrier on the bare face is 1.39 eV. Made ten times faster both ways, it raises the growth a few cycles later from 0.024 to 0.074, the most of 30 tried that pile up no residue. Over the last 20 of 200 more cycles the mean growth is 0.076 with that haste, and 0.024 without."}}, "rev-vdW-DF2, if every adsorbate crowds every other": {"50 to 150 °C": "no growth of Al3Sc", "175 to 250 °C": "no growth of Al3Sc, with solid C favoured", "275 to 475 °C": "etching, with solid C favoured", "500 to 650 °C": "etching, with solid C favoured; a dose converts or removes nearly all of the main solid within reach, so the amounts may depend on that assumed depth"}, "rev-vdW-DF2, if a metal atom can join or leave the film with one halogen, as at a kink": {"50 °C": "no growth of Al3Sc, with solid ScCl3 favoured", "75 to 100 °C": "no growth of Al3Sc, with solid Al4C3 favoured", "125 to 150 °C": "no growth of Al3Sc, with solid C favoured", "175 to 200 °C": "self-limited growth, off the film's composition, with solid C favoured", "225 to 275 °C": "self-limited growth, with solid C favoured", "300 to 375 °C": "growth, with solid C favoured; the co-reactant by itself, from the clean face, goes on depositing its own metal", "400 °C": "growth, off the film's composition, with solid C favoured; the co-reactant by itself, from the clean face, goes on depositing its own metal", "425 to 550 °C": "the cycles deposit an excess of the co-reactant's metal, off the film's composition, with solid C favoured; a dose converts or removes nearly all of the main solid within reach, so the amounts may depend on that assumed depth; the co-reactant by itself, from the clean face, goes on depositing its own metal", "575 to 650 °C": "the cycles deposit an excess of the co-reactant's metal, off the film's composition, with solid C favoured; a dose converts or removes nearly all of the main solid within reach, so the amounts may depend on that assumed depth"}}, "one_simulated_cycle": {"about": "Cycle 100 of rev-vdW-DF2's simulation at 225 °C, on each nm². Only the largest amounts are given.", "doses": [{"dose": "ScBr3", "gases_given_off_less_taken_up": {"[ScBr3]2(g)": -0.29, "H2(g)": 0.27, "C2H2(g)": 0.035, "ScBr3(g)": 0.024}, "left_after_its_purge": {"Al*": 14, "C2*": 4.9, "C*": 0.73, "ScBr3*": 0.57}, "change_in_solids": {}}, {"dose": "Al(CH3)2Cl", "gases_given_off_less_taken_up": {"Al(CH3)2Cl(g)": -14000, "Al(CH3)Cl2(g)": 7200, "Al(CH3)3(g)": 7200, "[Al(CH3)2Cl]2(g)": -120, "CH4(g)": 6.6, "AlH(CH3)2(g)": 2.5, "Al(CH3)2Br(g)": 1.4}, "left_after_its_purge": {"Al*": 14, "C2*": 6.5, "Al(CH3)*": 3.2, "C*": 0.66}, "change_in_solids": {"Al(s)": -1.6, "Al3Sc(s)": 0.48}}, {"dose": "H2", "gases_given_off_less_taken_up": {"C2H4(g)": 2.7, "H2(g)": -2.1, "Al(CH3)3(g)": 0.24, "C2H2(g)": 0.062, "Al(CH3)2Cl(g)": 0.015, "CH4(g)": 0.0075}, "left_after_its_purge": {"Al*": 14, "C2*": 4.7, "C*": 0.75, "C2H2*": 0.16, "CH2*": 0.11, "H*": 0.061}, "change_in_solids": {"Al(s)": 3.0}}]}, "simulated_window_up_to_400_°C": {"rev-vdW-DF2": "none", "r²SCAN+rVV10": "none", "optB88-vdW": "none", "RPBE": "none", "agreement": "No functional has one.", "rev-vdW-DF2, if every adsorbate crowds every other": "none", "rev-vdW-DF2, if a metal atom can join or leave the film with one halogen, as at a kink": "none", "self-limited growth, without the window's other conditions": {"rev-vdW-DF2": "175 to 275 °C", "r²SCAN+rVV10": "none", "optB88-vdW": "none", "RPBE": "175 °C"}}}